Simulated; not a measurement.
{"formula": "C20H24N2", "space_group": "P-1", "property": "spin–orbit splittings at the band edges", "method": {"name": "r²SCAN with spin–orbit coupling", "program": "dft", "known_error": "In our tests on 11 semiconductors with no atom heavier than tellurium, r²SCAN's split-off energies were typically 5% under the measured ones (in Carrier and Wei, arXiv:cond-mat/0403409), while its gaps are usually too narrow, and its spin splittings have had only one test against measurement (Sakano et al., arXiv:1205.3005)."}, "notes": ["The bands, and so the gap, were made self-consistent with spin–orbit coupling, with no atom moved.", "The crystal has an inversion, which with time reversal keeps every level twofold, so no band's spins are split.", "Coordinates of k are in the reciprocal axes of the conventional cell.", "The remaining notes are on the crystal's structure and ground state.", "In a crystal of molecules, the gap in r²SCAN+rVV10 was typically 35 to 45% narrower than by G₀W₀ in our tests."], "structure": {"cell": {"a": 7.45, "b": 7.572, "c": 7.988, "alpha": 71.12, "beta": 84.82, "gamma": 70.49}, "sites": [["C", "2i", 0.0724, 0.2505, 0.4953], ["C", "2i", 0.0763, 0.4215, 0.0621], ["C", "2i", 0.1815, 0.095, 0.2521], ["C", "2i", 0.1903, 0.0831, 0.4306], ["C", "2i", 0.2469, 0.4713, 0.0911], ["C", "2i", 0.2868, 0.9576, 0.9982], ["C", "2i", 0.2957, 0.9408, 0.1894], ["C", "2i", 0.3143, 0.9131, 0.5449], ["C", "2i", 0.4206, 0.7759, 0.3077], ["C", "2i", 0.4296, 0.7604, 0.4849], ["H", "2i", 0.0755, 0.6956, 0.5512], ["H", "2i", 0.0742, 0.2044, 0.6396], ["H", "2i", 0.1275, 0.3749, 0.4486], ["H", "2i", 0.1514, -0.0493, 0.9624], ["H", "2i", 0.2049, 0.5873, 0.1541], ["H", "2i", 0.3072, 0.5321, 0.9644], ["H", "2i", 0.3025, 0.096, 0.9108], ["H", "2i", 0.3213, 0.9036, 0.6826], ["H", "2i", 0.353, 0.3414, 0.1742], ["H", "2i", 0.4008, 0.8372, 0.9692], ["H", "2i", 0.5133, 0.6591, 0.2586], ["H", "2i", 0.4718, 0.3692, 0.4256], ["N", "2i", 0.0492, 0.2553, 0.1333]], "relaxed_in": "r²SCAN+rVV10", "starting_structure": "a measured one from the Crystallography Open Database"}, "values": {"r²SCAN_gap_without_the_coupling_eV": 2.61, "r²SCAN_gap_with_the_coupling_eV": 2.62, "valence_top_at": "near k = (0.52, 0.27, −0.29)", "conduction_bottom_at": "zone-boundary point k = (0.5, 0, 0)", "valence_spin_splitting_meV": 0, "valence_spin_splitting_coefficient_α_eV_Å": 0, "conduction_spin_splitting_meV": 0, "conduction_spin_splitting_coefficient_α_eV_Å": 0}, "ground_state": {"method": "r²SCAN+rVV10", "program": "dft", "energy_above_hull_meV_per_atom": 134, "magnetic_order": "none"}, "notes_on_the_results": {"notes": ["Without the coupling, neither edge is a threefold level that lies clear of the other bands, so no split-off energy is given.", "The remaining notes are on the crystal's structure and ground state.", "Its volume ends 7% smaller than in the measured structure from which it began. The calculation leaves out thermal and zero-point expansion."]}, "run_times": {"this_property": ["r²SCAN single point, 2 runs (46 atoms): 6 s (3×3×3 k-mesh) and 9 s (112 k-points) on 16 vCPUs (AMD EPYC).", "r²SCAN single point with band energies, 3 runs (46 atoms, 3×3×3 k-mesh): from 6 s (bands at 15 k-points) to 12 s (bands at 90 k-points) on 16 vCPUs (AMD EPYC), summing to 29 s.", "r²SCAN+SOC single point with band energies (46 atoms, 3×3×3 k-mesh, with a search for the band edges over many further k-points): 13 s on 16 vCPUs (AMD EPYC).", "Together these used 15 vCPU-minutes."]}}